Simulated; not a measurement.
{"formula": "LaBr2Cl", "space_group": "P2_1/m", "property": "orbital make-up of the electronic states", "method": {"name": "r²SCAN+rVV10, with Löwdin's projections of the states", "program": "our DFT code", "known_error": "In our tests on 61 crystals, our DFT code and VASP agreed within 0.05 eV on a centre and 1 point on a share nine times in ten, but another choice of orbitals often changes a share by 10 to 60% of itself, and typically moves a centre by 0.1 eV, or by 0.3 for an early metal's d and 0.7 for a metal's p."}, "notes": ["Our DFT code projects the states on free atoms' orbitals, made orthogonal by Löwdin's method, and our own script averages over energy, so counts and shares are approximate.", "A shell's centre is the mean energy of the middle 80% of its filled states, over all its element's atoms, and its marks are the means around their 10% and 90% points. Its count includes its share of the bonds, so a formally empty shell has one too.", "Energies are from the valence-band top, and states are counted down to −12 eV, or −17 for La 5d, Br 4p and Cl 3p. A shell may have gaps between its marks, so its centre is a mean and needn't be a level. Weight in a distant band can pull a mark far out, and the centre too.", "The shares of the highest filled and the lowest empty state are means over any states that are degenerate with them. Those within 0.3 eV can differ, since a flatter band nearby can outweigh that state.", "The rest of the states lies in shells that aren't named, such as most elements' outer s, or in no orbital, as between the atoms. Most metals' empty p shells aren't projected on, so their neighbours' counts and shares take in part of that weight.", "The d shell of La is wide enough to take in part of the neighbours' states, so its weight in the filled states can be too high.", "The f shell of La is empty in the free atom, so its count is mixed in from other states, and its weight in the filled states depends much on the projection.", "r²SCAN puts the empty f levels of La too low, so their share of the lowest empty states can be too high.", "These states are calculated without spin–orbit coupling, which would split Br 4p.", "The remaining notes are on the crystal's structure and ground state.", "The gap of a halide in r²SCAN+rVV10 is typically 25 to 35% too narrow, by our tests."], "values": {"filled_shells": {"La 5d": {"electrons_per_atom": 1.6, "centre_eV": null, "lower_mark_eV": null, "upper_mark_eV": -0.9}, "La 4f": {"electrons_per_atom": 0.2, "centre_eV": -1.34, "lower_mark_eV": -2.7, "upper_mark_eV": -0.4}, "Br 4p": {"electrons_per_atom": 5.4, "centre_eV": -1.41, "lower_mark_eV": -2.9, "upper_mark_eV": -0.3}, "Cl 3p": {"electrons_per_atom": 5.4, "centre_eV": -2.22, "lower_mark_eV": -3.3, "upper_mark_eV": -0.8}}, "shares_within_0.3_eV_of_the_valence_band_top_percent": {"Br 4p": 85, "Cl 3p": 10, "La 5d": 2, "La 4f": 1, "the rest": 1}, "shares_within_0.3_eV_of_the_conduction_band_bottom_percent": {"La 4f": 96, "La 5d": 3, "Br 4p": 1, "the rest": 1}, "shares_of_the_highest_filled_state_percent": {"Br 4p": 87, "Cl 3p": 8, "La 5d": 3, "the rest": 1}, "shares_of_the_lowest_empty_state_percent": {"La 4f": 74, "La 5d": 19, "Br 4p": 2, "Cl 3p": 1, "the rest": 4}}, "structure": {"cell": {"a": 7.571, "b": 4.458, "c": 7.746, "beta": 116.61}, "sites": [["La", "2e", 0.1643, 0.25, 0.3326], ["Br", "2e", 0.1259, 0.25, 0.9106], ["Br", "2e", 0.5724, 0.25, 0.7071], ["Cl", "2e", 0.8167, 0.25, 0.4116]], "relaxed_in": "r²SCAN+rVV10", "starting_structure": "a calculated one from the Open Quantum Materials Database"}, "ground_state": {"method": "r²SCAN+rVV10", "program": "our DFT code", "energy_above_hull_meV_per_atom": 0, "magnetic_order": "none"}, "notes_on_the_results": {"notes": ["Part of La 5d lies far down, among the s bands, which pull its lower mark down to −13.6 eV, and can pull its centre too, which comes out at −3.47 eV, so neither is given as a value."]}, "run_times": {"this_property": ["Our DFT code, r²SCAN+rVV10 single point with density of states (8 atoms, 96 k-points, 832-point k-mesh for the density of states): 13 s on 16 vCPUs (AMD EPYC)."]}}